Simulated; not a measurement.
{"formula": "TlCr5Se8", "space_group": "C2/m", "property": "relaxed structure and ground state", "method": {"name": "RPBE", "program": "dft", "in_general": "The crystal is relaxed with density functional theory in a plane-wave PAW code, using RPBE, a GGA functional, with spin. DFT starts from a learned potential's guess (PET-MAD or PET-OMat) where that lies near the starting structure, and from the starting structure too where the guess goes far. A few collinear magnetic orders are tried wherever a moment survives, and the relaxation keeps the starting symmetry unless such an order lowers it. All this is at 0 K, for perfectly ordered crystals, without zero-point energy, spin–orbit coupling, a Hubbard U or long-range dispersion forces.", "caveats": ["Spin–orbit coupling, which is left out, may narrow or close this gap. In our tests on 202 insulators with thallium, pooled over methods from PBE and r²SCAN to hybrids and G₀W₀, it took 0.15 eV off the gap in the median, and up to 1.0."]}, "structure": {"cell": {"a": 19.386, "b": 3.728, "c": 9.21, "beta": 106.19}, "sites": [["Tl", "2a", 0, 0, 0], ["Cr", "2d", 0, 0.5, 0.5], ["Cr", "4i", 0.1597, 0, 0.4839], ["Cr", "4i", 0.2059, 0, 0.8291], ["Se", "4i", 0.0757, 0, 0.6508], ["Se", "4i", 0.2594, 0, 0.3431], ["Se", "4i", 0.3275, 0, 0.0177], ["Se", "4i", 0.4147, 0, 0.6688]], "relaxed_in": "RPBE", "starting_structure": "a measured one from the Crystallography Open Database", "before_relaxation": {"space_group": "C2/m", "cell": {"a": 18.699, "b": 3.594, "c": 8.942, "beta": 104.7}, "sites": [["Tl", "2a", 0, 0, 0], ["Cr", "2d", 0, 0.5, 0.5], ["Cr", "4i", 0.1571, 0, 0.4819], ["Cr", "4i", 0.2046, 0, 0.8336], ["Se", "4i", 0.0738, 0, 0.6613], ["Se", "4i", 0.2604, 0, 0.3425], ["Se", "4i", 0.3319, 0, 0.007], ["Se", "4i", 0.415, 0, 0.6789]]}}, "values": {"volume_Å3_per_atom": 22.83, "density_g_per_cm3": 5.7, "formation_energy_eV_per_atom": -0.523, "band_gap_eV": 0.57, "least_direct_gap_eV": 0.76, "magnetic_order": "antiferromagnetic", "net_spin_moment_μB_per_formula_unit": 0.0, "largest_atomic_spin_moment_μB": 2.83}, "measured": ["Measured at an unlisted temperature: a = 18.699 Å, b = 3.594 Å, c = 8.942 Å and β = 104.70° (Klepp and Boller, Journal of Solid State Chemistry 48, 388, 1983; COD 1536714). The relaxed volume is 10.0% larger. In the measured cell, the relaxed fractional coordinates put every atom within 0.15 Å of its measured place."], "notes_on_the_results": {"notes": ["Relaxed TlCr₅Se₈: space group C2/m, 14 atoms in the primitive cell, 22.83 Å³ per atom, 5.70 g/cm³", "Neighbours: Tl has 10 Se (4 at 3.56, 4 at 3.87 and 2 at 3.89 Å) and 2 Tl at 3.73 Å. Cr1 has 6 Se (4 at 2.53 and 2 at 2.57 Å) [CrSe₆ octahedron, angles 85 to 95°]. Cr2 and Cr3 have 6 Se at 2.51 to 2.66 Å and 1 Cr at 3.05 Å [CrSe₆ octahedron, angles 84 to 96°]. Se1 has 4 Cr (3 at 2.53 and 1 at 2.60 Å) and 1 Tl at 3.89 Å. Se2 has 5 Cr (1 at 2.61, 2 at 2.65 and 2 at 2.66 Å). Se3 and Se4 have 3 Cr at 2.51 to 2.57 Å and 2 Tl at 3.56 to 3.87 Å.", "Formation energy: −0.523 eV per atom, from hcp Tl (space group P6_3/mmc), antiferromagnetic bcc Cr (space group Im-3m) and trigonal Se (space group P3_121).", "Magnetism: antiferromagnetic, with no net moment. Spins are opposed in all of the Cr2–Cr3 pairs at 3.05 Å and in none of the Cr3–Cr3 pairs at 3.65 Å. The moments within atomic spheres, whose radii are about 0.4 of each atom's shortest bond and so grow with it, are Cr1 ±2.83, Cr2 ±2.82, Cr3 ±2.82, Se1 ±0.08, Se3 ±0.14, Se4 ±0.12 μB.", "This is the lowest state found from 30 collinear starts. On the structure relaxed from parallel spins, rougher runs with fewer k-points give the states these energies in meV per Cr, by the share of pairs that are opposed: parallel, 0; this order (all of Cr2–Cr3 at 3.19 Å, none of Cr3–Cr3 at 3.63 Å, none of Cr1–Cr2 at 3.64 Å, all of Cr2–Cr2 at 3.93 Å, all of Cr1–Cr3 at 4.69 Å and all of Cr2–Cr3 at 4.90 Å), +6.1; none of Cr2–Cr3 at 3.19 Å, none of Cr3–Cr3 at 3.63 Å, none of Cr1–Cr2 at 3.64 Å, all of Cr2–Cr2 at 3.93 Å, none of Cr1–Cr3 at 4.69 Å and none of Cr2–Cr3 at 4.90 Å, +10.0. With each relaxed and with the full k-points, this state lies 1.8 meV per Cr below parallel spins. The list leaves out further states, from +11.9 up.", "Band gap (RPBE): 0.57 eV, indirect. The least direct gap is 0.76 eV. That is in the zone of the magnetic cell, which is twice as large as the crystal's primitive cell and folds its bands. Spin–orbit coupling, which is left out, may narrow or close this gap. In our tests on 202 insulators with thallium, pooled over methods from PBE and r²SCAN to hybrids and G₀W₀, it took 0.15 eV off the gap in the median, and up to 1.0."]}, "run_times": {"this_calculation": ["RPBE single point, 12 runs (14 atoms): from 9 s (60 k-points, light settings) to 46 s (40 k-points, spin-polarised) on 4 vCPUs, summing to 3.5 min.", "RPBE single point, 24 runs (spin-polarised): from 8 s (28 atoms, 40 k-points, light settings) to 19 s (56 atoms, 16 k-points, light settings) on 16 vCPUs (AMD EPYC), summing to 4.3 min.", "RPBE relaxation, 7 runs (spin-polarised): from 15 s (14 atoms, 150 k-points, 2 steps) to 40 s (28 atoms, 45 k-points, 7 steps) on 16 vCPUs, summing to 2.7 min.", "RPBE single point with band energies, 2 runs (28 atoms, 75 k-points, spin-polarised): 38 s (bands at 41 k-points) and 62 s (bands at 83 k-points) on 16 vCPUs (AMD EPYC).", "Together these used 2.5 vCPU-hours."]}}